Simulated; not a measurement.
{"formula": "ZnBeS2", "space_group": "Cm", "property": "Seebeck coefficient against doping and temperature", "of": {"carriers": "electrons"}, "method": {"name": "Boltzmann equation at a constant relaxation time, on r²SCAN's bands with spin–orbit coupling", "program": "The DFT code and BoltzTraP2 26.3.1", "known_error": "In our only tests with gaps over 1 eV in r²SCAN, on three oxides and TiCoSb, whose gaps reach 2.2 eV, it fell short of all 14 measured coefficients, typically by a third."}, "notes": ["BoltzTraP2 interpolated the bands from 533 k-points that symmetry leaves distinct, and misses further points near the edges by about 1 meV.", "Each mass is that of one parabolic band with as many electrons and the same conductivity or Seebeck coefficient.", "The values without an axis are for grains of all orientations side by side. In so low a symmetry the axes are the conductivity's principal ones, which are found anew at each doping and temperature.", "While one sign of carrier conducts, the coefficient depends on how the relaxation time changes with energy, and not on its length. The second set of values has scattering in proportion to the density of states, which in doped crystals missed measurements by more, nearly always falling short, and sometimes had the wrong sign.", "The highest power factor is sought among the dopings of 10¹⁷ to 10²¹ per cm³ that give the coefficient the carriers' own sign, and leave the Fermi level within 0.5 eV of the gap.", "Doping only moves the Fermi level in the static crystal's bands, which is crude at 10²¹ per cm³. Phonon drag and polarons are left out, and whether the crystal can be so doped or so heated isn't calculated.", "The remaining notes are on the crystal's structure and ground state.", "The gap in r²SCAN is typically 20 to 30% too narrow, by our tests."], "structure": {"cell": {"a": 11.983, "b": 3.611, "c": 6.317, "beta": 99.55}, "sites": [["Zn", "2a", 0, 0, 0], ["Zn", "2a", 0.2434, 0, 0.7345], ["Be", "2a", 0.4926, 0, 0.4851], ["Be", "2a", 0.7488, 0, 0.2483], ["S", "2a", 0.1962, 0, 0.0763], ["S", "2a", 0.4392, 0, 0.7849], ["S", "2a", 0.6717, 0, 0.5272], ["S", "2a", 0.9284, 0, 0.3209]], "relaxed_in": "r²SCAN", "starting_structure": "a calculated one from the Alexandria database"}, "values": {"net_doping_per_cm3": [1e+18, 1e+19, 1e+20, 1e+21], "seebeck_coefficient_microvolt_per_K": {"300 K": [-466, -273, -117, -30], "600 K": [-574, -377, -194, -61], "900 K": [-633, -436, -245, -91]}, "seebeck_coefficient_with_scattering_by_density_of_states_microvolt_per_K": {"300 K": [-398, -208, -68, -12], "600 K": [-502, -306, -135, -27], "900 K": [-564, -367, -183, -45]}, "seebeck_coefficient_by_axis_microvolt_per_K": {"best conducting": {"300 K": [-459, -266, -110, -33], "600 K": [-565, -368, -188, -65], "900 K": [-628, -431, -242, -97]}, "second": {"300 K": [-470, -278, -122, -32], "600 K": [-579, -382, -198, -65], "900 K": [-639, -441, -250, -97]}, "third": {"300 K": [-471, -279, -122, -26], "600 K": [-579, -383, -198, -52], "900 K": [-634, -436, -243, -77]}}, "conductivity_over_relaxation_time_1e18_per_ohm_m_s": {"300 K": [0.066, 0.66, 6.3, 54], "600 K": [0.063, 0.62, 6.1, 53], "900 K": [0.059, 0.59, 5.8, 51]}, "conductivity_over_relaxation_time_by_axis_1e18_per_ohm_m_s": {"best conducting": {"300 K": [0.082, 0.82, 7.3, 58], "600 K": [0.073, 0.72, 6.8, 58], "900 K": [0.067, 0.67, 6.5, 57]}, "second": {"300 K": [0.06, 0.6, 6.0, 53], "600 K": [0.059, 0.59, 5.8, 53], "900 K": [0.057, 0.57, 5.7, 52]}, "third": {"300 K": [0.057, 0.57, 5.7, 50], "600 K": [0.056, 0.56, 5.6, 47], "900 K": [0.054, 0.54, 5.4, 44]}}, "fermi_level_above_the_conduction_band_bottom_eV": {"300 K": [-0.07, -0.01, 0.09, 0.35], "600 K": [-0.21, -0.08, 0.06, 0.34], "900 K": [-0.37, -0.19, 0.01, 0.33]}, "conductivity_mass_in_electron_masses": {"300 K": [0.42, 0.43, 0.45, 0.52], "600 K": [0.45, 0.45, 0.46, 0.54], "900 K": [0.47, 0.47, 0.48, 0.55]}, "seebeck_mass_in_electron_masses": {"300 K": [0.81, 0.82, 0.94, 1.0], "600 K": [0.93, 0.94, 0.98, 1.0], "900 K": [0.99, 0.99, 1.0, 1.1]}, "highest_power_factor_over_relaxation_time_1e10_W_per_m_K2_s": {"300 K": 8.8, "600 K": 26, "900 K": 46}, "doping_at_that_power_factor_per_cm3": {"300 K": 1e+20, "600 K": 3e+20, "900 K": 4e+20}, "seebeck_coefficient_at_that_power_factor_microvolt_per_K": {"300 K": -104, "600 K": -127, "900 K": -137}, "gap_of_these_bands_eV": 3.49}, "ground_state": {"method": "r²SCAN", "program": "dft", "energy_above_hull_meV_per_atom": 23, "magnetic_order": "none"}, "notes_on_the_results": {"notes": ["The bands have a gap of 3.49 eV, against a gap of 3.49 eV without spin–orbit coupling.", "Within 0.3 eV of their bottom, the conduction bands have minima at the zone-boundary point k = (0.5, 0.5, −0.5) (2 valleys) and at the zone-boundary point k = (1, 0, 0) (one valley, 0.07 eV higher). Here k is in the reciprocal axes of the conventional cell. Valleys with a barrier of under 15 meV between them count as one."]}, "run_times": {"this_property": ["r²SCAN+SOC single point with band energies, 3 runs (8 atoms, 80 k-points): from 12 s (bands at 82 k-points) to 24 s (bands at 232 k-points) on 16 vCPUs, summing to 60 s.", "BoltzTraP2, band interpolation and Boltzmann transport (8 atoms, 16 bands, 533 irreducible k-points): 9 s on 4 vCPUs (Intel Xeon).", "BoltzTraP2, band interpolation and search for valleys (8 atoms, 16 bands, 533 irreducible k-points): 5 s on 4 vCPUs (Intel Xeon).", "Together these used 17 vCPU-minutes."]}}